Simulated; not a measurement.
{"formula": "La2CoGeO6", "space_group": "P2_1/c", "property": "Bader charges", "method": {"name": "r²SCAN+U (U = 2.3 eV on Co), with Bader's analysis of the density", "program": "our DFT code", "known_error": "In our tests on over 100 crystals, our DFT code's and VASP's mean charges of an element differed by 0.01 e in the median, and by about 0.3 e at most, in perchlorates, where our DFT code's match a calculation with all the electrons."}, "notes": ["A Bader charge is not an oxidation state: in a salt it's usually smaller, and in an alloy it also counts how the atoms share the space.", "Our own script averages the atoms' charges, and gives any maximum of the density on a bond between two like atoms of a non-metal or metalloid to those atoms.", "The remaining notes are on the crystal's structure and ground state.", "In our tests on oxides, the gap in r²SCAN with a U missed measured ones by 0.5 eV on average, and was about as often too wide as too narrow.", "r²SCAN+U can choose the wrong magnetic order, or give one to a crystal that really has none."], "values": {"mean_charges_e": {"La": 2.16, "Co": 1.4, "Ge": 2.51, "O": -1.37}, "mean_basin_volumes_Å3": {"La": 17.3, "Co": 8.6, "Ge": 6.0, "O": 11.8}}, "structure": {"cell": {"a": 5.538, "b": 5.543, "c": 9.548, "beta": 125.14}, "sites": [["La", "4e", 0.2569, 0.0307, 0.7504], ["Co", "2a", 0, 0, 0], ["Ge", "2d", 0.5, 0, 0.5], ["O", "4e", 0.1887, 0.0123, 0.2625], ["O", "4e", 0.2722, 0.7087, 0.0386], ["O", "4e", 0.3344, 0.2307, 0.0404]], "relaxed_in": "r²SCAN+U (U = 2.3 eV on Co)", "starting_structure": "a calculated one from the Alexandria database"}, "ground_state": {"method": "r²SCAN+U", "program": "our DFT code", "energy_above_hull_meV_per_atom": 0, "magnetic_order": "antiferromagnetic"}, "run_times": {"this_property": ["Our DFT code, r²SCAN+U single point with Bader charges (40 atoms, 96 k-points, spin-polarised): 4.1 min on 16 vCPUs (AMD EPYC)."]}}